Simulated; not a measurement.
{"formula": "K2TlInTe4", "space_group": "I-42m", "property": "orbital make-up of the electronic states", "method": {"name": "r²SCAN+rVV10, with Löwdin's projections of the states", "program": "our DFT code", "known_error": "In our tests on 61 crystals, our DFT code and VASP agreed within 0.05 eV on a centre and 1 point on a share nine times in ten, but another choice of orbitals often changes a share by 10 to 60% of itself, and typically moves a centre by 0.1 eV, or by 0.3 for an early metal's d and 0.7 for a metal's p."}, "notes": ["Our DFT code projects the states on free atoms' orbitals, made orthogonal by Löwdin's method, and our own script averages over energy, so counts and shares are approximate.", "A shell's centre is the mean energy of the middle 80% of its filled states, over all its element's atoms, and its marks are the means around their 10% and 90% points. Its count includes its share of the bonds, so a formally empty shell has one too.", "Energies are from the valence-band top, and states are counted down to −17 eV. A shell may have gaps between its marks, so its centre is a mean and needn't be a level. Weight in a distant band can pull a mark far out, and the centre too.", "The shares of the highest filled and the lowest empty state are means over any states that are degenerate with them. Those within 0.3 eV can differ, since a flatter band nearby can outweigh that state.", "The rest of the states lies in shells that aren't named, such as most elements' outer s, or in no orbital, as between the atoms. Most metals' empty p shells aren't projected on, so their neighbours' counts and shares take in part of that weight.", "These states are calculated without spin–orbit coupling, which would split In 5p, Te 5p and Tl 6p.", "The remaining notes are on the crystal's structure and ground state.", "Without spin–orbit coupling, a narrow gap in r²SCAN+rVV10 of a compound of Sb, Te, Hg or Tl can be too wide as well as too narrow."], "structure": {"cell": {"a": 8.598, "c": 7.382}, "sites": [["K", "4c", 0, 0.5, 0], ["Tl", "2a", 0, 0, 0], ["In", "2b", 0, 0, 0.5], ["Te", "8i", 0.1799, 0.1799, 0.2569]], "relaxed_in": "r²SCAN+rVV10", "starting_structure": "a calculated one from the Alexandria database"}, "values": {"filled_shells": {"K 3p": {"electrons_per_atom": 6.0, "centre_eV": -13.77, "lower_mark_eV": -13.9, "upper_mark_eV": -13.7}, "Tl 6s": {"electrons_per_atom": 1.3, "centre_eV": -6.11, "lower_mark_eV": -10.4, "upper_mark_eV": -4.6}, "Tl 6p": {"electrons_per_atom": 1.7, "centre_eV": null, "lower_mark_eV": null, "upper_mark_eV": -1.0}, "In 5s": {"electrons_per_atom": 1.1, "centre_eV": -5.41, "lower_mark_eV": -10.8, "upper_mark_eV": -3.7}, "In 5p": {"electrons_per_atom": 1.7, "centre_eV": null, "lower_mark_eV": null, "upper_mark_eV": -1.1}, "Te 5s": {"electrons_per_atom": 1.8, "centre_eV": -10.22, "lower_mark_eV": -11.5, "upper_mark_eV": -7.2}, "Te 5p": {"electrons_per_atom": 4.6, "centre_eV": -1.5, "lower_mark_eV": -4.0, "upper_mark_eV": -0.5}}, "shares_within_0.3_eV_of_the_valence_band_top_percent": {"Te 5p": 95, "In 5p": 1, "Tl 6p": 1, "the rest": 2}, "shares_within_0.3_eV_of_the_conduction_band_bottom_percent": {"Te 5p": 53, "Tl 6s": 28, "In 5s": 11, "In 5p": 1, "the rest": 7}, "shares_of_the_highest_filled_state_percent": {"Te 5p": 97, "the rest": 2}, "shares_of_the_lowest_empty_state_percent": {"Te 5p": 49, "Tl 6s": 29, "In 5s": 14, "the rest": 8}}, "ground_state": {"method": "r²SCAN+rVV10", "program": "our DFT code", "energy_above_hull_meV_per_atom": 4, "magnetic_order": "none"}, "notes_on_the_results": {"notes": ["Part of Tl 6p lies far down, among the s bands, which pull its lower mark down to −10.5 eV, and can pull its centre too, which comes out at −4.01 eV, so neither is given as a value.", "Part of In 5p lies far down, among the s bands, which pull its lower mark down to −10.5 eV, and can pull its centre too, which comes out at −4.18 eV, so neither is given as a value.", "The highest energy at which K 3p holds most of the states is −13.65 eV, and the next band begins 1.90 eV above that."]}, "run_times": {"this_property": ["Our DFT code, r²SCAN+rVV10 single point with density of states (8 atoms, 5×5×5 k-mesh, 10×10×10 k-mesh for the density of states): 18 s on 16 vCPUs (AMD EPYC)."]}}